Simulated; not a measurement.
{"formula": "Mn2Fe3Al3", "space_group": "Immm", "property": "relaxed structure and formation energy", "method": {"name": "r²SCAN", "program": "dft", "known_error": "On magnetic metals in our tests, it missed measured formation enthalpies by 0.08 eV per atom and volumes by 2% on average. Its competing phases and elements may have used one too. Put on one zero, their energies agreed within 0.13 meV per atom in nine of ten, but about one magnetic run in fifty ended in another state."}, "notes": ["A learned potential took the relaxation's first steps, and DFT finished it. No distortion of lower symmetry was looked for, except any that an order of spins or orbitals brings, so the crystal may be unstable against one.", "The hull is built from a list of measured and predicted phases of these elements, in the same method. Most of those were relaxed by a learned potential and then loosely by DFT, which in a few left the potential's cell as it was.", "In our tests the cohesive energies of 22 transition metals missed by 0.4 eV per atom on average, and a compound carries its elements' errors in proportion.", "The states at the Fermi level are averaged over about 0.1 eV.", "A label such as Fe1 counts that element's sites, in the structure's order.", "The formation energy is relative to antiferromagnetic δ-Mn (lower in r²SCAN than its usual form), ferromagnetic bcc Fe and fcc Al.", "Our list of phases has no other structure of this formula, so none was compared.", "r²SCAN puts the magnetic metals Cr, Fe and Co too low in energy beside many of their compounds, so one that has been made can seem unstable, most of all where that element is among its competing phases. In our tests, the formation energies of CoSb, Co₂P, Zr₂Co, HfCo₂, FeGe, FeSi and Cr₃Si lay about 0.1 to 0.2 eV per atom above measured ones, but those of Pt's alloys with Cr or Fe (CrPt₃, FePt, FePt₃ and Fe₃Pt) lay about as far below.", "r²SCAN can give a metal moments that are too large, or that the real one lacks, and can choose the wrong order."], "caution": "Some of these results are doubtful; see the notes after them.", "values": {"formation_energy_eV_per_atom": -0.193, "energy_above_hull_meV_per_atom": 63, "cohesive_energy_eV_per_atom": 4.1, "band_gap_eV": 0.0, "states_at_fermi_level_per_eV_per_atom": 0.48, "unenhanced_sommerfeld_coefficient_mJ_per_K2_per_mol_of_atoms": 1.14, "density_g_per_cm3": 5.66, "volume_Å3_per_atom": 13.14, "magnetic_order": "antiferromagnetic", "kind_of_order_is_decided_in_this_method": true, "net_moment_μB_per_formula_unit": 0.0, "dimensions_of_bonding": 3, "is_polar": false, "nearest_neighbours_Å": {"Fe–Fe": 2.54, "Fe–Al": 2.63, "Mn–Al": 2.63}, "neighbours": {"Mn": "4 Al at 2.63 Å, 4 Mn at 2.64 Å and 4 Fe (2 at 2.65 and 2 at 2.82 Å) [cuboctahedron]", "Fe1": "4 Fe at 2.54 Å and 8 Al (4 at 2.63 and 4 at 2.73 Å) [cuboctahedron]", "Fe2": "2 Fe at 2.54 Å, 6 Al (2 at 2.63 and 4 at 2.64 Å) and 4 Mn (2 at 2.65 and 2 at 2.82 Å) [cuboctahedron]", "Al1": "8 Fe at 2.63 Å and 4 Al at 2.65 Å [cuboctahedron]", "Al2": "4 Mn at 2.63 Å, 6 Fe (4 at 2.64 and 2 at 2.73 Å) and 2 Al at 2.65 Å [cuboctahedron]"}, "lowest_mixture_of_other_formulas": [{"formula": "Fe3Al", "space_group": "R-3m", "share_of_atoms": 0.5, "formation_energy_eV_per_atom": -0.188, "structure_is_from": "our own calculations"}, {"formula": "MnAl", "space_group": "P4/mmm", "share_of_atoms": 0.5, "formation_energy_eV_per_atom": -0.324, "structure_is_from": "the Materials Project"}], "energy_above_that_mixture_meV_per_atom": 63}, "structure": {"cell": {"a": 3.842, "b": 3.604, "c": 15.184}, "sites": [["Mn", "4i", 0, 0, 0.246], ["Fe", "2a", 0, 0, 0], ["Fe", "4j", 0.5, 0, 0.3819], ["Al", "2c", 0.5, 0.5, 0], ["Al", "4j", 0.5, 0, 0.1281]], "relaxed_in": "r²SCAN", "before_relaxation": {"source": "a calculated one from the Alexandria database", "space_group": "Immm", "cell": {"a": 2.832, "b": 3.983, "c": 16.239}, "sites": [["Mn", "4i", 0, 0, 0.253], ["Fe", "2a", 0, 0, 0], ["Fe", "4j", 0.5, 0, 0.3678], ["Al", "2c", 0.5, 0.5, 0], ["Al", "4j", 0.5, 0, 0.122]]}}, "notes_on_the_results": {"notes": ["The crystal's relaxation moved far from the starting structure.", "In its magnetic order, a distortion strains the crystal by up to 0.4% and shifts atoms by up to 0.04 Å, which is averaged out in the structure that is given."]}, "run_times": {"relaxation_and_ground_state": ["The learned potential PET-OMat, first guess at the structure, which DFT may not use (8 atoms): 8 s on 4 vCPUs (Intel Xeon).", "r²SCAN single point, 5 runs (8 atoms, spin-polarised): from 69 s (480 k-points, light settings) to 4.8 min (512 k-points, light settings) on 4 vCPUs (AMD EPYC), summing to 14 min.", "r²SCAN relaxation, 6 runs (spin-polarised): from 8 s (8 atoms, 384 k-points, 5 steps) to 53 s (16 atoms, 192 k-points, 20 steps) on 16 vCPUs (AMD EPYC), summing to 2.3 min.", "r²SCAN single point, 26 runs (8 atoms, spin-polarised, light settings): from 11 s (384 k-points) to 27 s (512 k-points) on 4 vCPUs (AMD EPYC), summing to 7.2 min.", "r²SCAN single point, 21 runs (spin-polarised): from 7 s (16 atoms, 240 k-points, light settings) to 19 s (16 atoms, 540 k-points) on 16 vCPUs (AMD EPYC), summing to 3.9 min.", "r²SCAN single point with band energies (16 atoms, 540 k-points, bands at 282 k-points, spin-polarised): 47 s on 16 vCPUs (AMD EPYC).", "Together these used 3.3 vCPU-hours."]}}